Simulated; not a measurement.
{"material": "amorphous SiO₂/largely crystalline HfO₂ with an oxide layer of 50% Ge and 50% V, at 3.6×10¹⁴ cations/cm²", "family": "thinner and thicker dipole layers between amorphous silica and largely crystalline hafnia", "design": {"dopant": "V", "codopant": "Ge", "share": 50, "cations": 4}, "added_cations_1e14_per_cm2": {"Ge": 1.81, "V": 1.81}, "method": "Learned potentials made this structure. NEP89 quenched the two films, and PET-MAD relaxed them, and then, with every mass set to 25 u, melted the middle of the stack at 5000 K, held it at 3200 K for 4.5 ps, cooled it to 1400 K in 9 ps and then to 100 K, and relaxed it. r²SCAN at 500 eV (PAW, Γ point, dipole correction) then relaxed it for up to 12 steps, towards 0.12 eV/Å. Atoms tagged 0 stayed where the potentials put them, and those tagged 2 moved as one body. The undoped stacks' and crystalline oxides' values were calculated beforehand in the DFT code, with the same PAW files. A threshold shift is the vacuum step of a blank, which is the same stack with a layer of HfO₂, less this stack's. The blank's layer has as many cations as this one. What HSE06 adds to the blank is taken from a blank with eight. No cell was tested for whether bonds still join the silica to the hafnia.", "check_against_measurements": "At this dose the method failed its check. With La, Al and Y, mean shifts from the blank were 0.165 V off, where predicting no shift gives 0.166, though the three came out in the measured order. From the stack with no layer, which wasn't the check's zero, they were 0.05 V off. The measured values were interpolated or scaled from other doses, and the other elements and quantities are unchecked at this one. No measured shift was compared for Ge. No measured shift was compared for V.", "limits": "There is no silicon channel, gate metal or fixed charge, and the layer was put at the interface by hand. The potentials have no explicit long-range electrostatics. PET-MAD's energies favour large dipoles more than r²SCAN's do, so it probably exaggerates differences between layers. The slab's free faces can set its gap. The melt's height is fixed by an assumed volume for each oxide, which the added thickness mostly repeats.", "note": "This is one small glass. Its step scatters from glass to glass by 0.6 to 1.2 V, depending on the layer, so only the mean of many is a prediction. A state's shares are as the DFT code divides it among the atoms, and another division would give other shares.", "zero_of_the_shifts": "The blank only adds HfO₂ to HfO₂, which should shift nothing, yet its vacuum step lies 0.21 ± 0.05 V from that of the stack with no layer, for an unknown cause. So the zero of these shifts is unsure by about that much, and those from the blank were mostly more negative than the measured ones. This layer's mean shift is negative from the blank and positive from the stack with no layer, so the calculation doesn't show which way it moves a threshold.", "threshold_shift_of_all_cells_V": {"mean": -0.14, "standard_error": 0.072, "cells": 121, "mean_from_the_stack_with_no_layer": 0.063}, "r2SCAN": {"vacuum_step_hafnia_less_silica_eV": -0.424, "slab_gap_eV": 2.005, "highest_filled_state_shares": {"O": 0.95, "Si": 0.0, "Hf": 0.05, "V": 0.0, "Ge": 0.0}, "lowest_empty_state_shares": {"O": 0.27, "Si": 0.01, "Hf": 0.02, "V": 0.7, "Ge": 0.01}, "threshold_shift_V": -1.236, "largest_force_left_eV_per_angstrom": 0.065, "dopants": {"Ge": {"effective_coordination_number": 3.95, "oxygen_bond_angstrom": 1.754, "share_of_its_oxygens_on_Si": 0.43, "share_of_its_oxygens_on_Hf": 0.43}, "V": {"effective_coordination_number": 3.88, "oxygen_bond_angstrom": 1.716, "share_of_its_oxygens_on_Si": 0.25, "share_of_its_oxygens_on_Hf": 0.62}}, "Si_O_Si_bridges": 41, "oxygens_on_one_Si": 15, "O_O_bonds": 0}, "structure_from_the_learned_potentials": {"cell_angstrom": [10.5, 10.5, 28.0], "elements": "O Si O O O O Si O O O Si O O O Si O O Si O Si O Si O O O Si O Si Si O Si Si O O O O Si O O O O O Si O O O O O Si Si Si Si O O O O O O O O Si O O Si Si Si O O Si O Si O O Hf O Hf Hf Hf Hf O Hf O Hf Hf O O Hf O Hf O Hf O Hf O O Hf O O O Hf O Hf O O O O O O O O O O Hf O O O O O O O O O O O Hf Hf Hf O Hf O O Hf O O O O Hf O Hf O Hf O O O O V V Ge O O O O O O Ge O O", "tags": "0101000010011010010001010111010000100011110111101101010110111110100100111122112212211212121122221111122122211221212221111222122111121211122221211111111111111", "positions_angstrom": [[2.121, 7.28, 5.239], [6.321, 9.473, 9.698], [10.264, 1.556, 7.974], [3.42, 5.392, 13.216], [2.691, 8.242, 7.728], [8.355, 8.876, 6.793], [4.831, 10.38, 6.122], [0.05, 10.174, 6.013], [5.474, 1.382, 11.343], [6.27, 8.581, 8.361], [0.687, 0.964, 6.75], [3.564, 10.376, 12.507], [1.354, 2.493, 9.953], [10.127, 7.461, 5.61], [0.294, 6.486, 13.674], [0.096, 8.623, 8.025], [5.405, 4.219, 6.388], [4.916, 5.727, 10.196], [1.073, 3.748, 7.578], [0.381, 2.865, 8.733], [3.674, 9.359, 5.544], [8.285, 3.532, 10.268], [3.021, 3.514, 5.716], [7.287, 9.242, 10.961], [0.8, 4.905, 5.255], [4.062, 4.072, 12.567], [6.848, 5.872, 13.079], [0.858, 0.64, 17.967], [0.868, 6.426, 5.822], [4.898, 4.405, 11.174], [1.425, 3.586, 6.003], [3.498, 0.993, 8.345], [4.831, 1.484, 5.648], [4.603, 10.494, 7.715], [6.803, 0.498, 9.299], [6.742, 6.724, 6.631], [9.913, 8.779, 6.563], [4.023, 2.496, 7.947], [3.315, 0.839, 9.933], [1.376, 4.806, 10.952], [8.123, 2.136, 11.269], [8.175, 4.926, 11.018], [6.857, 8.356, 6.875], [3.481, 6.429, 10.531], [1.295, 6.86, 12.432], [9.577, 3.612, 9.354], [6.163, 6.663, 10.708], [1.055, 6.288, 7.441], [1.908, 6.322, 11.007], [7.428, 6.225, 11.601], [1.317, 7.613, 8.331], [8.111, 8.873, 12.289], [0.813, 2.128, 5.6], [9.17, 10.056, 12.489], [2.126, 0.716, 7.493], [4.494, 8.126, 14.134], [2.37, 0.96, 17.408], [6.137, 9.443, 5.879], [6.886, 3.101, 9.522], [1.231, 7.283, 9.894], [4.269, 0.268, 11.107], [0.199, 2.74, 12.292], [9.651, 5.309, 13.512], [5.452, 5.758, 7.002], [6.726, 1.701, 10.364], [3.242, 7.932, 6.21], [4.287, 6.706, 6.395], [4.872, 9.435, 10.419], [4.372, 2.923, 6.404], [5.309, 5.519, 8.608], [1.445, 3.241, 11.405], [8.563, 7.361, 11.839], [0.653, 10.057, 19.213], [9.471, 1.4, 13.156], [2.647, 3.459, 20.74], [4.398, 4.873, 21.226], [4.368, 0.663, 17.34], [9.68, 3.159, 18.616], [4.397, 10.12, 21.24], [6.152, 5.985, 20.946], [3.234, 6.584, 14.897], [9.646, 3.455, 20.744], [0.897, 4.87, 21.226], [2.681, 3.171, 18.67], [4.484, 2.091, 18.706], [2.647, 0.733, 20.944], [8.215, 5.846, 17.569], [4.396, 8.746, 22.711], [9.695, 8.688, 18.618], [7.893, 3.498, 22.699], [0.232, 9.421, 15.107], [5.364, 2.647, 16.428], [9.648, 2.204, 22.328], [2.646, 8.707, 20.756], [4.394, 3.501, 22.697], [0.898, 10.118, 21.24], [7.847, 7.505, 18.633], [4.701, 5.285, 15.451], [10.166, 6.986, 17.694], [6.017, 3.571, 18.562], [6.167, 8.143, 16.555], [7.899, 4.871, 21.229], [0.897, 6.305, 22.757], [6.501, 4.904, 17.147], [4.398, 1.062, 22.756], [6.144, 3.46, 20.742], [6.145, 8.708, 20.756], [0.916, 2.061, 19.002], [7.998, 4.622, 19.166], [0.898, 1.061, 22.758], [0.9, 3.499, 22.697], [0.378, 0.646, 14.294], [2.648, 7.452, 22.335], [4.319, 4.561, 19.102], [7.903, 6.304, 22.76], [9.647, 0.728, 20.948], [6.149, 0.733, 20.946], [0.943, 4.66, 19.057], [9.964, 1.372, 17.315], [4.094, 0.057, 15.302], [2.25, 3.915, 16.929], [9.649, 5.983, 20.942], [9.645, 8.704, 20.755], [4.397, 6.306, 22.755], [8.078, 1.019, 16.596], [7.896, 10.118, 21.242], [6.148, 2.209, 22.327], [9.693, 4.472, 17.061], [1.155, 5.553, 17.15], [8.091, 10.0, 18.96], [8.646, 9.45, 15.996], [2.648, 2.209, 22.325], [6.349, 0.135, 17.087], [2.646, 5.985, 20.941], [2.707, 6.718, 16.785], [8.26, 1.546, 14.716], [6.397, 8.997, 18.432], [7.898, 1.059, 22.761], [9.649, 7.451, 22.335], [0.898, 8.746, 22.711], [6.149, 7.454, 22.337], [4.577, 9.803, 18.808], [7.893, 8.745, 22.713], [5.021, 3.383, 13.726], [7.188, 8.747, 13.663], [5.648, 3.918, 15.312], [3.596, 9.537, 14.093], [7.391, 8.348, 15.353], [10.049, 7.846, 14.11], [7.768, 2.383, 18.063], [2.884, 3.008, 12.136], [1.22, 5.96, 14.911], [7.405, 3.998, 14.911], [2.128, 8.743, 14.612], [8.073, 5.43, 14.229], [0.478, 9.647, 17.035], [8.073, 6.658, 15.519]]}, "structure_after_r2SCAN": {"cell_angstrom": [10.5, 10.5, 28.0], "elements": "O Si O O O O Si O O O Si O O O Si O O Si O Si O Si O O O Si O Si Si O Si Si O O O O Si O O O O O Si O O O O O Si Si Si Si O O O O O O O O Si O O Si Si Si O O Si O Si O O Hf O Hf Hf Hf Hf O Hf O Hf Hf O O Hf O Hf O Hf O Hf O O Hf O O O Hf O Hf O O O O O O O O O O Hf O O O O O O O O O O O Hf Hf Hf O Hf O O Hf O O O O Hf O Hf O Hf O O O O V V Ge O O O O O O Ge O O", "tags": "0101000010011010010001010111010000100011110111101101010110111110100100111122112212211212121122221111122122211221212221111222122111121211122221211111111111111", "positions_angstrom": [[2.121, 7.28, 5.239], [6.424, 9.524, 9.658], [10.264, 1.556, 7.974], [3.69, 5.346, 13.17], [2.691, 8.242, 7.728], [8.355, 8.876, 6.793], [4.831, 10.38, 6.122], [0.05, 10.174, 6.013], [5.581, 1.478, 11.212], [6.27, 8.581, 8.361], [0.687, 0.964, 6.75], [3.781, 10.502, 12.502], [1.414, 2.517, 9.912], [10.127, 7.461, 5.61], [0.717, 6.619, 13.602], [0.096, 8.623, 8.025], [5.405, 4.219, 6.388], [5.088, 5.793, 10.187], [1.073, 3.748, 7.578], [0.381, 2.865, 8.733], [3.674, 9.359, 5.544], [8.363, 3.59, 10.248], [3.021, 3.514, 5.716], [7.435, 9.318, 10.882], [0.8, 4.905, 5.255], [4.3, 4.039, 12.492], [7.193, 6.139, 13.049], [1.505, 0.862, 17.771], [0.868, 6.426, 5.822], [5.098, 4.454, 11.111], [1.425, 3.586, 6.003], [3.498, 0.993, 8.345], [4.831, 1.484, 5.648], [4.603, 10.494, 7.715], [6.897, 0.537, 9.194], [6.742, 6.724, 6.631], [9.913, 8.779, 6.563], [4.023, 2.496, 7.947], [3.34, 0.831, 9.932], [1.656, 4.866, 10.865], [8.238, 2.167, 11.178], [8.29, 4.952, 11.046], [6.857, 8.356, 6.875], [3.702, 6.565, 10.498], [1.722, 6.968, 12.377], [9.647, 3.699, 9.331], [6.366, 6.718, 10.626], [1.055, 6.288, 7.441], [2.15, 6.391, 10.935], [7.656, 6.355, 11.513], [1.317, 7.613, 8.331], [8.444, 8.982, 12.091], [0.813, 2.128, 5.6], [9.509, 10.166, 12.155], [2.126, 0.716, 7.493], [4.962, 8.169, 13.886], [3.011, 1.164, 17.193], [6.137, 9.443, 5.879], [7.0, 3.167, 9.439], [1.333, 7.301, 9.884], [4.391, 0.349, 11.056], [0.395, 2.907, 12.245], [10.084, 5.466, 13.342], [5.452, 5.758, 7.002], [6.85, 1.752, 10.251], [3.242, 7.932, 6.21], [4.287, 6.706, 6.395], [4.998, 9.504, 10.411], [4.372, 2.923, 6.404], [5.309, 5.519, 8.608], [1.65, 3.311, 11.328], [8.843, 7.464, 11.596], [1.336, 10.262, 18.998], [9.791, 1.439, 13.01], [3.344, 3.694, 20.521], [5.094, 5.109, 21.007], [4.994, 0.832, 17.184], [10.327, 3.348, 18.422], [5.094, 10.356, 21.02], [6.849, 6.221, 20.726], [3.75, 6.662, 14.729], [10.343, 3.691, 20.525], [1.594, 5.106, 21.007], [3.352, 3.385, 18.46], [5.147, 2.296, 18.512], [3.344, 0.969, 20.724], [8.863, 6.034, 17.372], [5.093, 8.982, 22.492], [10.352, 8.897, 18.406], [8.59, 3.733, 22.479], [0.732, 9.528, 14.942], [5.931, 2.744, 16.209], [10.345, 2.44, 22.109], [3.343, 8.943, 20.537], [5.091, 3.737, 22.478], [1.595, 10.354, 21.02], [8.501, 7.702, 18.438], [5.278, 5.379, 15.232], [10.798, 7.194, 17.466], [6.674, 3.773, 18.357], [6.708, 8.271, 16.415], [8.596, 5.106, 21.01], [1.594, 6.541, 22.538], [7.204, 4.999, 16.875], [5.095, 1.298, 22.537], [6.841, 3.696, 20.523], [6.842, 8.944, 20.537], [1.585, 2.279, 18.803], [8.663, 4.82, 18.952], [1.595, 1.296, 22.538], [1.597, 3.735, 22.477], [0.795, 0.667, 13.984], [3.345, 7.688, 22.116], [5.007, 4.79, 18.866], [8.6, 6.54, 22.54], [10.344, 0.963, 20.729], [6.846, 0.969, 20.726], [1.616, 4.873, 18.861], [10.611, 1.593, 17.135], [4.701, 0.066, 15.186], [2.906, 4.118, 16.717], [10.346, 6.219, 20.722], [10.342, 8.94, 20.535], [5.094, 6.542, 22.536], [8.693, 1.114, 16.547], [8.593, 10.354, 21.022], [6.845, 2.444, 22.107], [10.329, 4.651, 16.872], [1.766, 5.732, 16.985], [8.753, 10.215, 18.682], [9.22, 9.515, 15.878], [3.345, 2.445, 22.106], [6.945, 0.256, 16.916], [3.343, 6.221, 20.722], [3.324, 6.893, 16.606], [8.718, 1.569, 14.637], [7.021, 9.152, 18.272], [8.595, 1.295, 22.542], [10.346, 7.687, 22.116], [1.595, 8.982, 22.492], [6.846, 7.69, 22.118], [5.222, 10.019, 18.676], [8.59, 8.981, 22.493], [5.354, 3.363, 13.567], [7.658, 8.914, 13.546], [6.151, 3.97, 15.051], [4.077, 9.594, 14.001], [7.925, 8.47, 15.211], [10.473, 8.002, 13.937], [8.402, 2.541, 17.925], [3.097, 3.009, 12.028], [1.66, 6.133, 14.83], [7.875, 4.038, 14.53], [2.629, 8.821, 14.549], [8.504, 5.565, 14.049], [1.067, 9.883, 16.831], [8.61, 6.777, 15.341]]}, "run_times": ["melt and quench of 2 cells with the learned potential PET-MAD, 64 runs (157 atoms): 1,964 to 4,456 s each on 4 vCPUs (AMD EPYC, Intel Xeon).", "r²SCAN relaxation, 128 runs (157 atoms): 90 to 927 s each on 16 vCPUs (AMD EPYC, Intel Xeon).", "HSE06 single point, 4 runs (157 atoms): 409 to 701 s each on 16 vCPUs (AMD EPYC)."]}